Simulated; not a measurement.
{"formula": "TiPd4Al5", "space_group": "P4/mmm", "property": "phonon spectrum", "method": {"name": "harmonic phonons by finite displacements in r²SCAN", "program": "The DFT code for the forces and phonopy 4.13 for the interpolation, with our own scripts for the force constants and sums", "known_error": "In our tests on crystals that r²SCAN makes metals without moments, the entropy at 298 K was typically 2% from the measured one and at worst 13% too low (13 crystals), the highest optical frequency at Γ, without any longitudinal shift, typically 4% and at worst 14% (14), and the zone's boundary wasn't tested."}, "notes": ["The force constants are from frozen waves at 8 distinct wavevectors, on a superlattice that is at least 8 Å across.", "The electrons are smeared by 0.15 eV, which weakens any anomaly that comes from the Fermi surface.", "On a superlattice under 10 Å across the displacements may be off by 5% or more, since it has few of the long waves on which they rest.", "The sums over the modes are given whether or not the crystal survives to each temperature, and leave out anharmonicity, thermal expansion and the electrons' part.", "The k-points can move a metal's low modes far: in our tests a denser mesh raised one by half in one metal, and made a large imaginary one real in another.", "An instability that the Fermi surface causes between the calculated wavevectors could be missed, as could a weak one to a uniform strain.", "The Debye temperature is that of a Debye spectrum with the same mean frequency, and can lie far from the usual one, which rests on the sound waves.", "The dispersion's lines are in the reciprocal axes of the conventional cell, and run from Γ up to the wave that doubles the primitive cell. A point with * is interpolated, which is least sure for the lowest branches, and can make a real mode imaginary. On a superlattice under 10 Å across, a low mode with * can be off by half or more, as one was in our test of HfVGe."], "structure": {"cell": {"a": 2.998, "c": 16.244}, "sites": [["Ti", "1a", 0, 0, 0], ["Pd", "2g", 0, 0, 0.2108], ["Pd", "2g", 0, 0, 0.403], ["Al", "1d", 0.5, 0.5, 0.5], ["Al", "2h", 0.5, 0.5, 0.1141], ["Al", "2h", 0.5, 0.5, 0.3069]], "relaxed_in": "r²SCAN", "starting_structure": "a calculated one from the Alexandria database"}, "values": {"has_imaginary_modes": false, "highest_frequency_cm-1": 338, "optical_frequencies_at_gamma_cm-1": [67, 67, 73, 73, 87, 96, 96, 102, 134, 134, 134, 161, 237, 237, 239, 239, 243, 243, 244, 244, 261, 272, 276, 276, 306, 312, 323], "frequencies_at_zone_boundary_cm-1": {"Z": [36, 36, 40, 40, 46, 58, 89, 89, 91, 91, 116, 125, 134, 134, 164, 237, 237, 239, 239, 242, 242, 245, 245, 255, 276, 276, 290, 290, 316, 325], "R": [70, 76, 80, 90, 99, 102, 107, 107, 114, 133, 144, 165, 186, 187, 198, 228, 235, 240, 244, 247, 258, 268, 277, 283, 284, 301, 311, 314, 329, 338], "X": [72, 72, 85, 88, 99, 102, 106, 108, 116, 129, 152, 160, 186, 188, 200, 228, 235, 238, 245, 247, 257, 271, 274, 283, 285, 304, 309, 311, 333, 336], "A": [86, 90, 103, 104, 121, 121, 122, 122, 131, 131, 136, 136, 221, 221, 239, 254, 262, 269, 286, 286, 288, 288, 294, 294, 298, 298, 298, 298, 304, 304], "M": [86, 87, 100, 105, 121, 121, 122, 122, 130, 130, 137, 137, 221, 221, 238, 251, 254, 268, 285, 285, 286, 289, 294, 294, 298, 298, 298, 298, 304, 304]}, "dispersion_cm-1": {"(ζ, 0, 0)": {"ζ = 0": [0, 0, 0, 67, 67, 73, 73, 87, 96, 96, 102, 134, 135, 135, 161, 237, 237, 239, 239, 243, 243, 244, 244, 261, 272, 276, 276, 306, 312, 323], "ζ = 1/4*": [63, 68, 70, 80, 82, 88, 93, 93, 102, 121, 122, 125, 161, 168, 175, 233, 238, 239, 244, 257, 260, 262, 274, 276, 283, 286, 288, 298, 308, 312], "ζ = 1/2": [72, 72, 85, 88, 99, 102, 106, 108, 116, 129, 152, 160, 186, 188, 200, 228, 235, 238, 245, 247, 257, 271, 274, 283, 285, 304, 309, 311, 333, 336]}, "(ζ, ζ, 0)": {"ζ = 0": [0, 0, 0, 67, 67, 73, 73, 87, 96, 96, 102, 134, 135, 135, 161, 237, 237, 239, 239, 243, 243, 244, 244, 261, 272, 276, 276, 306, 312, 323], "ζ = 1/4": [75, 80, 81, 85, 89, 89, 95, 100, 103, 112, 118, 121, 178, 182, 188, 251, 263, 263, 266, 266, 272, 272, 274, 275, 288, 292, 292, 297, 302, 309], "ζ = 1/2": [86, 87, 100, 105, 121, 121, 122, 122, 130, 130, 137, 137, 221, 221, 238, 251, 254, 268, 285, 285, 286, 289, 294, 294, 298, 298, 298, 298, 304, 304]}, "(0, 0, ζ)": {"ζ = 0": [0, 0, 0, 67, 67, 73, 73, 87, 96, 96, 102, 134, 135, 135, 161, 237, 237, 239, 239, 243, 243, 244, 244, 261, 272, 276, 276, 306, 312, 323], "ζ = 1/4*": [19, 19, 26, 55, 55, 75, 82, 82, 94, 94, 110, 130, 134, 134, 163, 237, 237, 239, 239, 243, 243, 245, 245, 257, 276, 276, 279, 300, 315, 324], "ζ = 1/2": [36, 36, 40, 40, 46, 58, 89, 89, 91, 91, 116, 125, 134, 134, 164, 237, 237, 239, 239, 242, 242, 245, 245, 255, 276, 276, 290, 290, 316, 325]}}, "density_of_states": {"bin_width_cm-1": 20, "percent_of_modes": [0, 0, 1, 6, 13, 10, 8, 2, 2, 4, 2, 3, 13, 11, 13, 9, 1]}, "mean_frequency_cm-1": 197, "mean_frequency_by_element_cm-1": {"Ti": 214, "Pd": 111, "Al": 262}, "debye_temperature_of_the_mean_frequency_K": 378, "widest_gap_cm-1": 0, "zero_point_energy_meV_per_atom": 36.6, "vibrational_free_energy_meV_per_atom": {"50 K": 36, "100 K": 33, "200 K": 17, "298 K": -10, "600 K": -134, "1000 K": -357}, "vibrational_entropy_J_per_K_mol_atoms": {"50 K": 2.8, "100 K": 9.5, "200 K": 21.6, "298 K": 30.4, "600 K": 47.0, "1000 K": 59.6}, "isochoric_heat_capacity_J_per_K_mol_atoms": {"50 K": 6.0, "100 K": 13.7, "200 K": 20.7, "298 K": 22.9, "600 K": 24.4, "1000 K": 24.7}, "isochoric_specific_heat_at_298_K_J_per_g_K": 0.376, "mean_on_site_force_constant_N_per_m": {"Ti": 139, "Pd": 91, "Al": 113}, "rms_displacement_along_one_axis_at_298_K_Å": {"Ti": 0.072, "Pd": 0.089, "Al": 0.08}, "rms_displacement_along_one_axis_at_0_K_Å": {"Ti": 0.043, "Pd": 0.04, "Al": 0.051}, "rms_displacement_by_axis_at_298_K_Å": {"Ti": {"c": 0.07, "perpendicular to c": 0.072}, "Pd": {"c": 0.097, "perpendicular to c": 0.084}, "Al": {"c": 0.079, "perpendicular to c": 0.08}}}, "ground_state": {"method": "r²SCAN", "program": "dft", "energy_above_hull_meV_per_atom": 33, "magnetic_order": "none"}, "notes_on_the_results": {"notes": ["The zone's boundary is listed only where a wave doubles the cell. The softest mode there has 82% of its kinetic energy on Pd and 18% on Al, and moves the atoms mostly perpendicular to c.", "The spectrum has no gap wider than 6 cm⁻¹."]}, "run_times": {"this_property": ["r²SCAN single point (10 atoms, 512 k-points): 14 s on 4 vCPUs (Intel Xeon).", "r²SCAN single point, 45 runs: from 24 s (10 atoms, 512 k-points) to 3.0 min (40 atoms, 128 k-points) on 16 vCPUs, summing to 59 min.", "phonopy, phonon spectrum and thermal properties from given force constants (10 atoms): 1 s on 4 vCPUs (AMD EPYC).", "phonopy, phonon density of states from given force constants (10 atoms): 2 s on 4 vCPUs (AMD EPYC).", "phonopy, phonon dispersion from given force constants (10 atoms): 2 s on 4 vCPUs (AMD EPYC).", "Together these used 16 vCPU-hours."]}}